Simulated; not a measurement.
{"material": "amorphous As₂₆In₁₂Te₆₂", "family": "selector and phase-change alloys", "design": {"base": "Te", "second": "As", "second_percent": 26, "third": "In", "third_percent": 12, "fourth": null, "fourth_percent": 0}, "nominal_atomic_percent": {"As": 26.0, "In": 12.0, "Te": 62.0}, "method": "One cell of this glass, which learned potentials quenched from the melt and DFT then relaxed. One cell's values scatter about the glass's. The melts were cooled under a load, which was chosen to bring six trial glasses near their measured densities. So fast a quench leaves more disorder than a real glass has, and the composition may really crystallise or unmix. VASP then calculated the cells in r²SCAN+rVV10 at one k-point, without spin. A learned potential proposes how the ions follow a strain or a field, and directions in which it slides are pinned. That can leave one cell's modulus a fifth too high. The moduli are Voigt's averages, an upper bound. Neighbours are counted within 0.4 Å of the sum of their covalent radii but not across four-membered rings, and their means are over the atoms. The mean bond length averages each kind of bond's median. The formation energy is from the elements' crystals and molecules, with no correction. The electrons' responses are plain r²SCAN's. The spectrum is of independent electrons on a finer mesh, with the empty bands raised by HSE06's shift. Tauc's line is fitted where α is 100,000 to 400,000 per cm. The index is at 1550 nm, from that spectrum alone. The index leaves out the defects' absorption, below the Tauc gap or under 0.25 eV in r²SCAN. A nearly gapless cell's index can be a fifth from the others'.", "check_against_measurements": {"summary": "Against measurements on chalcogenide films and glasses, this method's mean error, and its root-mean-square error in a change, were: density 3% low and 4% (32 cases, and 1 with no value); Young's modulus 14% low and 20% (32 cases); index 7% high and 11% (18 cases); dielectric constant κ 4% high and 24% (8 cases, and 2 with no value); Tauc gap 22% low and 29% (27 cases). Over amorphous materials of all sorts, they were 1% high and 2% for 50 bond lengths, and 1% high and 13% for 53 coordination numbers. Between like materials the Tauc gap did no better than predicting no change. There were too few cases to judge dielectric constant κ. No formation energy or thermal conductivity was compared.", "properties": {"density": {"bar": "met", "least_change_taken_as_resolved": "10%"}, "Young's modulus": {"bar": "missed, with an error in a change of 20%, against a bar of 13% and 44% for predicting no change", "least_change_taken_as_resolved": "22%"}, "refractive index": {"bar": "missed, with an error in a change of 11%, against a bar of 3.5% and 22% for predicting no change", "least_change_taken_as_resolved": "13%"}, "mean bond length": {"bar": "missed, with an error in a change of 2.7% among films, against a bar of 2% and 22% for predicting no change", "least_change_taken_as_resolved": "4%"}, "mean coordination number": {"bar": "missed, with an error in a change of 13% (15% among films), against a bar of 10% and 69% for predicting no change", "least_change_taken_as_resolved": "17%"}}, "failed": {"Tauc gap, between like materials": "an error in a change of 29%, against a bar of 9% and 24% for predicting no change"}}, "atoms_in_the_cell": {"As": 26, "In": 12, "Te": 62}, "density_g_per_cm3": 5.625, "youngs_modulus_gpa": 21.663, "mean_coordination": 2.8, "mean_bond_length_angstrom": 2.772, "formation_energy_ev_per_atom": -0.005, "bulk_modulus_gpa": 18.108, "shear_modulus_gpa": 8.328, "failures": [], "structure_from_the_learned_potential": {"cubic_cell_side_angstrom": 14.761, "positions_angstrom": {"As": [[13.823, 6.606, 10.108], [7.055, 9.09, 12.607], [13.206, 0.867, 8.718], [1.14, 7.959, 12.937], [10.738, 3.237, 10.091], [9.53, 0.436, 7.623], [13.198, 4.616, 14.69], [1.082, 9.538, 9.516], [14.311, 0.721, 0.152], [8.416, 14.703, 11.064], [0.691, 2.2, 13.299], [9.478, 9.026, 13.252], [10.298, 6.867, 1.623], [11.779, 0.795, 6.673], [6.477, 11.536, 12.498], [14.445, 10.034, 7.468], [14.267, 8.772, 11.253], [7.663, 5.904, 11.492], [0.424, 5.251, 11.702], [6.434, 11.076, 4.828], [13.555, 3.559, 12.458], [1.11, 8.962, 5.758], [9.236, 2.693, 3.89], [3.375, 12.977, 3.523], [5.046, 2.828, 4.392], [11.162, 0.767, 10.111]], "In": [[4.539, 0.975, 13.188], [13.873, 7.327, 3.02], [1.989, 4.891, 6.13], [5.1, 10.73, 1.246], [10.993, 8.767, 5.023], [6.41, 2.876, 9.593], [12.227, 12.629, 12.64], [13.749, 14.085, 3.821], [11.472, 10.617, 1.59], [5.089, 6.198, 12.27], [7.243, 4.116, 0.943], [9.893, 12.733, 4.417]], "Te": [[5.783, 7.596, 3.722], [0.767, 12.09, 10.086], [7.634, 3.378, 12.238], [10.391, 6.123, 5.537], [0.907, 4.581, 0.815], [9.087, 12.245, 10.161], [0.908, 12.353, 7.246], [0.939, 12.09, 3.245], [7.918, 12.221, 6.571], [4.613, 3.028, 0.555], [11.877, 5.28, 3.05], [8.35, 0.53, 5.157], [1.589, 3.648, 9.938], [9.929, 11.541, 13.987], [0.646, 2.398, 6.497], [4.68, 2.956, 7.019], [13.268, 9.948, 3.908], [4.054, 3.6, 11.414], [5.183, 6.283, 0.388], [6.905, 12.579, 2.455], [5.822, 0.415, 1.766], [12.304, 8.122, 0.378], [6.204, 8.826, 9.56], [11.932, 12.384, 9.875], [6.888, 8.598, 0.479], [2.688, 6.21, 8.521], [3.67, 9.325, 3.204], [14.513, 6.717, 5.87], [6.245, 0.059, 9.582], [7.223, 4.472, 3.987], [5.52, 11.481, 10.034], [3.303, 14.711, 10.838], [12.94, 3.483, 8.518], [3.334, 8.669, 7.256], [6.259, 8.342, 6.512], [9.221, 10.084, 3.274], [9.042, 7.662, 7.708], [3.303, 4.633, 3.679], [4.107, 11.888, 5.887], [1.587, 7.157, 1.753], [12.226, 13.022, 6.085], [11.565, 13.542, 2.014], [12.439, 2.318, 1.074], [0.204, 12.224, 13.262], [9.567, 5.212, 14.506], [10.646, 9.048, 10.946], [6.808, 5.651, 9.041], [3.423, 8.373, 11.62], [11.529, 0.647, 12.727], [1.548, 1.33, 1.858], [0.71, 9.87, 14.732], [9.082, 3.021, 8.031], [13.897, 2.219, 4.076], [8.562, 1.485, 1.631], [10.891, 9.72, 7.612], [4.062, 11.492, 13.57], [0.525, 0.382, 11.419], [4.538, 14.737, 6.763], [2.661, 0.484, 4.744], [7.212, 14.709, 13.445], [11.317, 6.35, 11.066], [3.06, 14.13, 0.442]]}}, "structure_relaxed_by_dft": {"cubic_cell_side_angstrom": 14.914, "positions_angstrom": {"As": [[13.947, 6.804, 10.215], [7.369, 9.093, 13.051], [13.239, 1.004, 8.761], [1.008, 8.072, 13.015], [10.707, 3.351, 9.955], [9.625, 0.435, 7.497], [13.376, 4.768, 14.809], [1.105, 9.797, 9.632], [14.162, 0.79, 14.834], [8.47, 14.81, 11.161], [0.554, 2.303, 13.381], [9.782, 9.207, 13.651], [10.513, 7.12, 1.606], [11.913, 0.883, 6.64], [6.602, 11.46, 12.757], [14.638, 10.108, 7.531], [14.375, 9.012, 11.321], [7.583, 5.926, 11.583], [0.399, 5.417, 11.796], [6.589, 11.267, 4.922], [13.627, 3.726, 12.538], [1.135, 8.965, 5.824], [9.293, 2.684, 3.723], [3.504, 13.056, 3.743], [5.112, 2.985, 4.145], [11.136, 0.887, 10.101]], "In": [[4.556, 0.392, 13.538], [14.13, 7.448, 3.106], [2.201, 4.893, 6.17], [5.195, 10.764, 1.378], [11.093, 8.861, 5.137], [5.944, 2.845, 10.517], [12.337, 12.855, 12.642], [14.202, 14.299, 3.817], [11.796, 10.855, 1.602], [5.042, 6.258, 12.492], [7.303, 4.083, 0.565], [10.199, 12.95, 4.417]], "Te": [[5.817, 7.581, 3.861], [0.5, 12.345, 10.0], [7.969, 3.452, 12.451], [10.49, 6.151, 5.464], [0.884, 4.618, 0.945], [9.117, 12.406, 10.217], [0.999, 12.391, 7.17], [1.117, 12.032, 3.537], [8.18, 12.415, 6.602], [4.652, 2.818, 0.299], [12.034, 5.487, 3.022], [8.457, 0.471, 5.038], [1.573, 3.784, 10.047], [10.153, 11.777, 14.197], [0.754, 2.454, 6.604], [4.968, 3.215, 6.751], [13.406, 10.049, 4.05], [3.633, 3.74, 12.081], [5.252, 6.308, 0.467], [7.039, 12.665, 2.506], [5.894, 0.381, 1.827], [12.589, 8.352, 0.385], [6.102, 8.802, 9.621], [12.041, 12.522, 9.874], [7.023, 8.572, 0.694], [2.687, 6.306, 8.615], [3.802, 9.404, 3.393], [14.768, 6.674, 5.893], [6.246, 0.145, 9.676], [7.361, 4.521, 3.668], [5.66, 11.437, 10.217], [3.29, 0.056, 11.018], [13.007, 3.625, 8.575], [3.353, 8.736, 7.318], [6.397, 8.379, 6.647], [9.483, 10.325, 3.283], [9.031, 7.442, 7.767], [3.287, 4.735, 3.567], [4.395, 12.152, 6.136], [1.585, 7.256, 1.637], [12.505, 13.266, 6.1], [11.956, 13.752, 2.041], [12.541, 2.537, 1.056], [0.169, 12.441, 13.369], [9.727, 5.457, 14.669], [10.522, 9.003, 11.162], [6.628, 5.297, 9.221], [3.343, 8.383, 11.685], [11.578, 0.739, 12.716], [1.255, 0.997, 1.779], [0.668, 10.023, 14.813], [8.948, 2.945, 8.036], [14.116, 2.334, 4.251], [8.584, 1.433, 1.494], [10.706, 9.635, 7.812], [4.185, 11.299, 13.756], [0.532, 0.417, 11.559], [4.706, 0.297, 6.753], [2.647, 0.455, 4.823], [7.348, 14.688, 13.585], [11.556, 6.446, 11.345], [2.961, 13.94, 0.591]]}}, "run_times": ["melt and quench on a learned NEP in LAMMPS, and an anneal on PET-MAD-S 1.6, 6 runs (100 atoms): 973 to 1,178 s each on 4 vCPUs (AMD EPYC, Intel Xeon).", "r²SCAN+rVV10 relaxation in VASP, 6 runs (100 atoms): 904 to 1,643 s each on 16 vCPUs (AMD EPYC, Intel Xeon).", "r²SCAN response to a field in VASP, 2 runs (100 atoms): 2,010 to 3,789 s each on 16 vCPUs (Intel Xeon).", "r²SCAN+rVV10 force constants in VASP, 2 runs (100 atoms): 1,011 to 1,181 s each on 16 vCPUs (AMD EPYC).", "r²SCAN+rVV10 elastic constants in VASP, 6 runs (100 atoms): 781 to 1,259 s each on 16 vCPUs (AMD EPYC, Intel Xeon).", "HSE06 levels in VASP, 4 runs (100 atoms): 164 to 281 s each on 16 vCPUs (AMD EPYC, Intel Xeon).", "r²SCAN optical spectrum in VASP, 4 runs (100 atoms): 633 to 786 s each on 16 vCPUs (AMD EPYC, Intel Xeon).", "r²SCAN response to a field in VASP, with no result, 2 runs: 69 to 140 s each on 16 vCPUs (AMD EPYC, Intel Xeon)."]}